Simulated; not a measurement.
{"defect": "a dangling bond on N, backed by two Ga and one Al", "passivant": "O in place of the N", "place": "1.1 Å into the Al₀.₂₅Ga₀.₇₅N from interface 2, the N face, (000-1), of Al₀.₂₅Ga₀.₇₅N under Si₃N₄", "stack": "Si₃N₄ on the polar faces of Al₀.₂₅Ga₀.₇₅N", "series": ["one dangling bond's passivants (at H164, a dangling bond on N, backed by two Ga and one Al) in a stack of Si₃N₄ on the polar faces of Al₀.₂₅Ga₀.₇₅N, by the passivant", "O in place of the N on the dangling bonds in a stack of Si₃N₄ on the polar faces of Al₀.₂₅Ga₀.₇₅N", "O in place of the X (X is the site's own atom), at the dangling bond that H164 leaves in a stack of Si₃N₄ on the polar faces of Al₀.₂₅Ga₀.₇₅N, and in stacks of the same bonding, by the channel's share of Al"], "model": "The clean cell has 292 atoms and is 11.5 × 11.5 Å in the plane. It repeats 12 Å of Al₀.₂₅Ga₀.₇₅N and 11 Å of amorphous Si₃N₄, with no vacuum. In the plane the Al₀.₂₅Ga₀.₇₅N has r²SCAN's lattice constant of GaN (a = 3.184 Å). About a quarter of each plane's cations are Al, at random, but its band edges are an ordered alloy's. The film is one small network of about 3.0 g/cm³, which stands in for the glass. 10% of its atoms are H, which its band edges and permittivity leave out. Interface 1 has ten Ga–N and three Al–N bonds to the film. Interface 2 has seven N–Si bonds to the film, with three threefold N atoms left unbonded to it. Both faces' bonding was chosen by counting electrons, to fill every bond and to offset the crystal's polarisation. In r²SCAN the highest filled level, which lies mostly on N in the film, is 0.5 eV over the channel's valence edge. The cell has one twofold N atom, five fourfold N atoms and one fivefold Si atom. The cell has the bonds of a model of Si₃N₄ on the polar faces of GaN. That is one of 48 networks that were annealed by switching bonds under a model of springs, with 21 H atoms on chosen sorts of site. The learned potential PET-MAD relaxed the lowest, and r²SCAN chose among eight for a low energy, a clean gap, a small field in the channel and a usual density. The cell was aged until 47 anneals and pushes with PET-MAD proposed nothing that r²SCAN put 0.01 eV lower. r²SCAN then relaxed its atoms and its period. A real interface has many local structures, and this is only one.", "method": "Plane-wave PAW DFT in our DFT code, with waves that fade out about a cutoff of 510 eV and end at 561, the one k-point (¼, ¼, ¼) and 0.01 eV of Gaussian smearing. The meta-GGA r²SCAN and the screened hybrid HSE06 each relaxed all the atoms, at a fixed lattice. The learned potential PET-MAD, which knows no charge, relaxed 12 starts of the bare defect and 17 with the passivant, and proposed their forms. Rough neutral single points, and then the relaxed states' orbitals, suggested which charges could be stable with the Fermi level between about 0.0 and 4.9 eV on HSE06's scale below. No charge past ±4 was tried, nor past ±2 in a cell that differs from the clean one only by an O atom or an added H. r²SCAN relaxed the likeliest forms, and any that were built by rule, with the charge +3, +2, +1, 0 or −1 when bare and +2, +1 or 0 with the passivant. HSE06 relaxed the lowest of them, and further starts. Each charge's lowest state was then solved again with a free spin and a search for lower electronic states. A charge counts only if it stays at the defect, and its periodic images are removed by this study's own solution of Komsa and Pasquarello's model for layered dielectrics. The single points are only of the charges that HSE06 holds. So small a cell can't show a shallow level. A layer's band edges are calculated apart, in the same functional on a k-mesh, and lined up by the potential at its inner atoms. They are the bulk material's, and lack a thin layer's confinement, though a monolayer's are those of the lone sheet. A crystal's have r²SCAN's shift from spin–orbit coupling, which nothing else has, and a glass's lie in the tails of its bands. No energy has vibrations or temperature.", "known_errors": "Against 10 measured activation energies of H₂'s reaction with dangling bonds and of the H's loss, with zero-point terms, HSE06 was 0.35 eV off on average (16% of their size). That missed our marks, but beat predicting no change between like cases. The others' mean misses were: HISS 0.36 eV (17%), r²SCAN 0.39 eV (18%). At the Si and Ge of a channel, its barriers counted from H₂ in the gas were on average 0.33 eV too low (21%), and its energies to free an H atom 0.48 eV too high (18%). Some of the measured barriers count from H₂ dissolved in the oxide, which could move that first error by 0.1 eV (6%) either way. Those are all in Si, SiGe, SiC or SiO₂, and no other material's, passivant's or step's energy was checked. r²SCAN's anharmonic X–H stretches were on average 2.6% from 12 measured ones, some of them on free surfaces. That failed our check, as it did no better between like cases than predicting no change. Against 10 measured levels of dangling bonds at Si and SiC under SiO₂, HSE06 was 0.58 eV off on average (28% of the gap). That failed our check, as it did no better between like cases than predicting no change. On Si its +1/0 levels were on average 0.31 eV too low (28%), and its 0/−1 levels 0.13 eV too high (12%). On SiC those of a C adatom over a second-layer C, which may not be the measured centre, were 2.01 eV too high (62%). On the hollow site, which was tried afterwards, its +1/0 level was 0.43 eV too low (13%), and its 0/−1 level 0.92 eV too high (28%). Against 46 measured levels of main-group defects in bulk crystals, placed in the middle of such stacks' channels, HSE06 gave a value for 43, and was 0.13 eV off on average (7% of the gap). That missed our marks, but beat predicting no change between like cases. Against 24 measured levels of transition metals placed likewise, HSE06 was 0.18 eV off on average (13% of the gap). That passed our check. Against 9 measured levels in insulators, which are less surely assigned, HSE06 gave a value for 7, and was 0.54 eV off on average (8% of the insulator's calculated gap), mostly too low. That missed our marks, but beat predicting no change between like cases. Against 36 measured valence offsets at insulators, HSE06 was 0.73 eV off on average (36% of their size), mostly too low. That missed our marks, but beat predicting no change between like cases. HSE06's isotropic hyperfine couplings were a median of 22% from 9 measured ones. That missed our marks, but beat predicting no change between like cases. This stack's HSE06 barrier for holes from Al₀.₂₅Ga₀.₇₅N into amorphous Si₃N₄, at its (0001) face, is 0.83 eV (19% of the latter layer's calculated gap) under one laboratory's measurement. This stack's HSE06 barrier for electrons from Al₀.₂₅Ga₀.₇₅N into amorphous Si₃N₄, at its (0001) face, is 0.70 eV (94%) over one laboratory's measurement. At the nitride's K centre (a dangling bond on Si with three N behind it), HSE06 had the neutral's spin on that Si, as measured, at 6 of 6 sites, and the measured negative U at 2 of 6 sites (with no value at 1). The mean of its two levels was 1.22 eV too low (27% of the gap). This is no independent check. A 4×4 k-mesh moved r²SCAN's formation energies of seven defects by up to 0.03 eV (about 1%) in a stack on Si that is 12 Å wide, and a Si vacancy's by 0.18 eV (about 5%) in one of 11 Å. The search for forms had one round unless the method says two, and it can miss a lower one, above all in a glass. After one round, a harder search put some charge over 0.1 eV lower in r²SCAN in 18 of 70 random defects, by 0.55 eV on average (19% of those formation energies) and up to 1.3. After two, a third round did so in 8 of 50 others, by 0.47 eV on average (23% of those formation energies) and up to 1.0. A state with fewer than two unpaired electrons had our DFT code's light search for lower electronic states, and its standard one lowered none of 180 such states. In 139 defects, VASP's r²SCAN levels on the same structures differed by 0.02 eV on average (0.8% of the first layer's HSE06 gap). In 73 cases drawn at random, a wider search from another seed found a passivated form over 0.1 eV lower in r²SCAN for 21, by up to 3.44 eV (74% of its binding energy). In 69 cases, VASP's r²SCAN binding energy on the same structures differed by 0.03 eV on average (0.5%).", "notes": ["In HSE06 the valence band of amorphous Si₃N₄ reaches into the gap of Al₀.₂₅Ga₀.₇₅N, to 0.48 eV, so a level or a Fermi level under that lies in that band.", "With the passivant: None of the other charges that were tried gave HSE06 a deep level in that range. This cell can't show a shallow level."], "conventions": "Edges, levels and orbitals count from each functional's own valence edge of Al₀.₂₅Ga₀.₇₅N, where that layer comes nearest to the bare defect. A built-in field makes that edge vary with depth, which moves any energy that changes the charge. A binding energy is what it takes to remove the passivant, and a reaction energy is negative where passivation gives energy off. An energy at an edge or at mid-gap has the Fermi level there in Al₀.₂₅Ga₀.₇₅N, and each defect in its lowest held charge. Atoms keep their numbers in the clean stack, added ones follow those, and z runs across the layers. Each near atom is at its periodic image nearest the defect, so a bond may cross the cell's edge. An IAO charge is an atom's charge in our DFT code's intrinsic atomic orbitals.", "band_edges_eV": {"HSE06": {"Al₀.₂₅Ga₀.₇₅N": {"valence": 0.0, "conduction": 3.72}, "amorphous Si₃N₄": {"valence": 0.48, "conduction": 4.92}}, "HISS": {"Al₀.₂₅Ga₀.₇₅N": {"valence": 0.0, "conduction": 4.6}, "amorphous Si₃N₄": {"valence": 0.43, "conduction": 5.71}}, "TASK": {"Al₀.₂₅Ga₀.₇₅N": {"valence": 0.0, "conduction": 3.68}, "amorphous Si₃N₄": {"valence": 0.56, "conduction": 5.07}}, "r²SCAN": {"Al₀.₂₅Ga₀.₇₅N": {"valence": 0.0, "conduction": 2.9}, "amorphous Si₃N₄": {"valence": 0.56, "conduction": 4.12}}, "G₀W₀ from HSE06, in the bulk crystal, on HSE06's scale, with no like correction to the defect's levels": {"known_error": "G₀W₀'s edges aren't shown to be better than the hybrids'. It has no vertex terms or vibrations, its gap of Si is 1.41 eV, or 26% over the 1.12 measured at room temperature, and a start from r²SCAN made seven crystals' gaps 6 to 15% narrower.", "Al₀.₂₅Ga₀.₇₅N": {"valence": -0.83, "conduction": 3.66}}}, "reaction_energy_at_mid-gap_eV": {"exchanging atoms with O₂ molecules and N₂ molecules": {"HSE06": -4.37, "HISS": -4.46, "r²SCAN": -4.19}}, "effect on the gap of Al₀.₂₅Ga₀.₇₅N": {"bare, it has a deep level in the gap; with the passivant, it is neutral across the gap": ["HSE06", "HISS", "r²SCAN"]}, "lowest_held_charges_as_the_Fermi_level_rises_through_that_gap": {"bare": {"HSE06": ["0", "−1"], "HISS": ["0", "−1"], "TASK": ["0", "−1"], "r²SCAN": ["0", "−1"]}, "passivated": {"HSE06": ["0"], "HISS": ["0"], "r²SCAN": ["0"]}}, "charge_transition_levels_eV": {"bare": {"0/−1": {"HSE06": 1.59, "HISS": 2.05, "TASK": 1.05, "r²SCAN": 1.08}}, "passivated": "No deep level was found."}, "agreement_of_the_functionals": {"all_give_the_reaction_with_the_elements_one_sign": true, "all_give_one_effect_on_the_gap": true}, "bare_at_mid-gap_in_HSE06": [{"charge": "−1", "net_spin_moment_mu_B": 0, "atoms": [{"atom": "N6", "bonds_angstrom": {"Al22": 1.811, "Ga24": 1.846, "Ga21": 1.853}, "bond_angles_degrees": [107.1, 114.0, 119.8], "iao_charge": -1.0, "iao_charge_in_the_clean_stack": -0.89}], "largest_move_of_a_host_atom_angstrom": {"within 5 Å": 0.09, "beyond": 0.03}, "localised_orbitals": [{"eV": 1.16, "spin": "both", "filling": 1.0, "share_on_the_near_atoms": 0.88, "largest_shares": {"N6": 0.56}}], "included_correction_for_periodic_images_eV": 0.11}], "passivated_in_HSE06": [{"charge": "0", "net_spin_moment_mu_B": 0, "atoms": [{"atom": "O293", "bonds_angstrom": {"Al22": 1.818, "Ga24": 1.9, "Ga21": 1.921}, "bond_angles_degrees": [109.0, 115.8, 120.4], "iao_charge": -0.8}], "new_bonds_angstrom": {"Ga21–O293": 1.92, "Al22–O293": 1.82, "Ga24–O293": 1.9}, "largest_move_of_a_host_atom_angstrom": {"within 5 Å": 0.04, "beyond": 0.01}, "included_correction_for_periodic_images_eV": 0.0, "near_atoms_angstrom": {"O293": [0.0, 0.0, 0.0], "Al22": [-1.25, 1.25, 0.42], "Ga24": [1.79, 0.42, 0.49], "Ga21": [-0.33, -1.86, 0.36], "N37": [-1.26, 1.17, 2.33], "Al51": [0.02, -0.06, 2.97], "N36": [-0.38, -1.81, 2.35], "N39": [1.79, 0.41, 2.41], "N12": [2.18, 2.15, -0.26], "N1": [-0.91, 2.95, -0.06], "N3": [-2.06, -2.26, -0.49], "N15": [-3.0, 0.76, -0.19], "N11": [3.11, -0.87, -0.11], "N5": [0.98, -3.09, -0.07], "H162": [-3.03, 0.75, -1.21], "H163": [3.14, -0.81, -1.13], "Ga17": [0.81, 3.45, 0.41]}}], "charges_tried_and_not_held_with_the_passivant": {"HSE06": {"+1": "the charge or a change of bonds went elsewhere in the stack"}, "r²SCAN": {"+2": "a hole lay in the stack's own filled states, wholly or in part", "+1": "a hole lay in the stack's own filled states, wholly or in part"}}, "run_times": ["r²SCAN relaxation in our DFT code, 10 runs (291 to 292 atoms): 58 to 673 s each on 16 vCPUs (AMD EPYC, Intel Xeon, Intel Xeon 6975P-C).", "search of the defect's forms with the learned potential PET-MAD, 2 runs (291 atoms): 210 to 255 s each on 16 vCPUs (AMD EPYC).", "r²SCAN single point with a search for lower states in our DFT code, 3 runs (291 to 292 atoms): 124 to 228 s each on 16 vCPUs (AMD EPYC).", "r²SCAN rough single points on the proposed forms in our DFT code, 3 runs (291 atoms): 69 to 133 s each on 16 vCPUs (AMD EPYC, Intel Xeon).", "HSE06 relaxation in our DFT code, 3 runs (291 to 292 atoms): 342 to 1,614 s each on 16 vCPUs (AMD EPYC, Intel Xeon).", "HSE06 single point with a search for lower states in our DFT code (292 atoms): 37 s on one H200.", "HSE06 relaxation in our DFT code (291 atoms): 452 s on 32 vCPUs (AMD EPYC).", "HSE06 single point with a search for lower states in our DFT code, 2 runs (291 atoms): 1,023 to 2,090 s each on 32 vCPUs (AMD EPYC, Intel Xeon).", "HISS single point with a search for lower states in our DFT code, 2 runs (291 atoms): 780 to 874 s each on 32 vCPUs (AMD EPYC, Intel Xeon).", "HISS single point with a search for lower states in our DFT code (292 atoms): 59 s on one H200.", "TASK single point with a search for lower states in our DFT code, 3 runs (291 to 292 atoms): 134 to 226 s each on 16 vCPUs (AMD EPYC).", "r²SCAN relaxation in our DFT code, 5 runs (291 atoms): 11 to 28 s each on one H100.", "r²SCAN single point with a search for lower states in our DFT code (291 atoms): 13 s on one H100.", "HSE06 relaxation in our DFT code, 2 runs (291 atoms): 17 to 80 s each on one H100.", "HSE06 single point with a search for lower states in our DFT code (291 atoms): 37 s on one H100.", "HISS single point with a search for lower states in our DFT code (291 atoms): 55 s on one H100."]}